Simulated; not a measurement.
{"formula": "Mg3(BO3)2", "space_group": "Pnnm", "property": "relaxed structure and ground state", "method": {"name": "LDA", "program": "dft", "in_general": "The crystal is relaxed with density functional theory in a plane-wave PAW code, using LDA, the local density approximation, with spin. DFT starts from a learned potential's guess (PET-MAD or PET-OMat) where that lies near the starting structure, and from the starting structure too where the guess goes far. A few collinear magnetic orders are tried wherever a moment survives, and the relaxation keeps the starting symmetry unless such an order lowers it. All this is at 0 K, for perfectly ordered crystals, without zero-point energy, spin–orbit coupling, a Hubbard U or long-range dispersion forces.", "caveats": ["Its PAW files were made for PBE, and in tests two programs' LDA formation energies typically differed by 0.01 eV per atom, and by 0.02 in oxides."]}, "values": {"volume_Å3_per_atom": 8.96, "density_g_per_cm3": 3.21, "formation_energy_eV_per_atom": -2.972, "band_gap_eV": 5.59, "least_direct_gap_eV": 5.92, "magnetic_order": "none"}, "structure": {"cell": {"a": 4.456, "b": 5.309, "c": 8.329}, "sites": [["Mg", "2a", 0, 0, 0], ["Mg", "4f", 0, 0.5, 0.1867], ["B", "4g", 0.4527, 0.2577, 0], ["O", "4g", 0.2502, 0.6758, 0], ["O", "8h", 0.2032, 0.7037, 0.3602]], "relaxed_in": "LDA", "starting_structure": "a measured one from the Crystallography Open Database", "before_relaxation": {"space_group": "Pnnm", "cell": {"a": 4.497, "b": 5.398, "c": 8.416}, "sites": [["Mg", "2a", 0, 0, 0], ["Mg", "4f", 0, 0.5, 0.1872], ["B", "4g", 0.4547, 0.2546, 0], ["O", "4g", 0.2502, 0.6778, 0], ["O", "8h", 0.2029, 0.7045, 0.3613]]}}, "measured": ["Measured at an unlisted temperature: a = 4.497 Å, b = 5.398 Å and c = 8.416 Å (Zeitschrift für Kristallographie 166, 129, 1984; COD 9011448). The relaxed volume is 3.5% smaller. In the measured cell, the relaxed fractional coordinates put every atom within 0.02 Å of its measured place."], "notes_on_the_results": {"notes": ["Relaxed Mg₃(BO₃)₂: space group Pnnm, 22 atoms in the primitive cell, 8.96 Å³ per atom, 3.21 g/cm³", "Neighbours: Mg1 has 6 O (2 at 2.05 and 4 at 2.07 Å) [MgO₆ octahedron, angles 69 to 111°]. Mg2 has 6 O (2 at 2.02, 2 at 2.09 and 2 at 2.13 Å) [MgO₆ octahedron, angles 82 to 105°]. B has 3 O (1 at 1.37 and 2 at 1.39 Å). O1 has 1 B at 1.37 Å and 3 Mg (1 at 2.05 and 2 at 2.13 Å). O2 has 1 B at 1.39 Å and 3 Mg (1 at 2.02, 1 at 2.07 and 1 at 2.09 Å). The shortest Mg–Mg distance is 3.08 Å.", "Formation energy: −2.972 eV per atom, from hcp Mg (space group P6_3/mmc), α-rhombohedral B (space group R-3m) and O₂ molecules.", "Magnetism: no moments survive from a start with parallel spins.", "Band gap (LDA): 5.59 eV, indirect, from a point near k = (0.43, 0, 0) to Γ. The least direct gap is 5.92 eV, at Γ. Here k is in the reciprocal axes of the conventional cell."]}, "run_times": {"this_calculation": ["The learned potential PET-MAD, first guess at the structure, which DFT may not use (22 atoms): 10 s on 4 vCPUs (Intel Xeon).", "LDA single point, 2 runs (22 atoms): 8 s (180 k-points) and 14 s (48 k-points, spin-polarised) on 4 vCPUs (AMD EPYC).", "LDA relaxation (22 atoms, 48 k-points, 6 steps): 9 s on 4 vCPUs (AMD EPYC).", "LDA single point with band energies (22 atoms, 48 k-points, bands at 87 k-points): 5 s on 16 vCPUs (AMD EPYC).", "LDA single point with band energies (22 atoms, 48 k-points, bands at 16 k-points): 6 s on 4 vCPUs (AMD EPYC).", "Together these used 4.5 vCPU-minutes."]}}